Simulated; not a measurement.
{"formula": "NaAgPuCl5", "space_group": "C2/c", "property": "relaxed structure and formation energy", "method": {"name": "r²SCAN+U (U = 1 eV on Pu)", "program": "dft", "known_error": "On 18 oxides and halides of Np and Pu in our tests, each left out of the fit of its elements' energies, it missed measured formation enthalpies by 0.04 eV per atom on average, but, partly against estimated enthalpies, it put some halides 0.05 to 0.27 too low."}, "notes": ["A learned potential took the relaxation's first steps, and DFT finished it. No distortion of lower symmetry was looked for, except any that an order of spins or orbitals brings, so the crystal may be unstable against one.", "The values with spin–orbit coupling rest on a further run, with no atom moved and the spins started along c. All the others leave it out.", "The hull is built from a list of measured and predicted phases of these elements, in the same method. Most of those were relaxed by a learned potential and then loosely by DFT, which in a few left the potential's cell as it was.", "The energies of the metals with a U, and of O₂, F₂ and Cl₂, each have a shift that is fitted to measured formation enthalpies.", "The density takes Pu's mass number as 244.", "A label such as Cl1 counts that element's sites, in the structure's order.", "The formation energy is relative to bcc Na, fcc Ag, Pu's fitted energy and Cl₂'s fitted energy.", "Our list of phases has no other structure of this formula, so none was compared.", "The moments on plutonium are the spins alone, without the orbital moment, which opposes the spin and is usually as large or larger. The real moments on plutonium, and their order, may be quite different, or they may vanish. With five 5f electrons plutonium's real moment is about 1 μB at most, and with six it is zero, so a larger spin here doesn't mean a larger real moment.", "Plutonium has no stable isotope, so this crystal is radioactive.", "The formation energy isn't corrected for spin–orbit coupling.", "In our tests on NpO₂ and PuO₂, the gap in r²SCAN+U was 0.9 to 1.4 eV too narrow (against the measured gaps in McCleskey et al., J. Appl. Phys. 113, 013515, 2013).", "With spin–orbit coupling a gap in r²SCAN+U is usually too narrow, so it needn't be nearer the real one than the gap without.", "r²SCAN+U can choose the wrong magnetic order, or give one to a crystal that really has none."], "caution": "Some of these results are doubtful; see the notes after them.", "values": {"formation_energy_eV_per_atom": -1.847, "energy_above_hull_meV_per_atom": 62, "band_gap_eV": 1.88, "gap_is_direct": true, "least_direct_gap_eV": 1.88, "density_g_per_cm3": 3.86, "volume_Å3_per_atom": 29.66, "magnetic_order": "ferromagnetic", "kind_of_order_is_decided_in_this_method": false, "net_moment_μB_per_formula_unit": 5.0, "band_gap_with_spin_orbit_eV": 1.73, "dimensions_of_bonding": 3, "is_polar": false, "nearest_neighbours_Å": {"Ag–Cl": 2.57, "Na–Cl": 2.69, "Pu–Cl": 2.71}, "neighbours": {"Na": "6 Cl (2 at 2.69, 2 at 2.82 and 2 at 3.56 Å)", "Ag": "4 Cl (2 at 2.57 and 2 at 2.62 Å) [AgCl₄ tetrahedron, angles 101 to 120°]", "Pu": "6 Cl (2 at 2.71, 2 at 2.74 and 2 at 2.76 Å) [PuCl₆ octahedron, angles 84 to 96°]", "Cl1": "2 Pu at 2.76 Å (127° apart)", "Cl2": "1 Ag at 2.62 Å, 1 Pu at 2.74 Å and 2 Na at 2.82 and 3.56 Å", "Cl3": "1 Ag at 2.57 Å, 1 Na at 2.69 Å and 1 Pu at 2.71 Å"}, "shortest_distances_of_other_pairs_Å": {"Na–Ag": 3.63}, "lowest_mixture_of_other_formulas": [{"formula": "PuCl3", "space_group": "P6_3/m", "share_of_atoms": 0.5, "formation_energy_eV_per_atom": -2.461, "structure_is_from": "the Materials Project"}, {"formula": "AgCl", "space_group": "Fm-3m", "share_of_atoms": 0.25, "formation_energy_eV_per_atom": -0.63, "structure_is_from": "the Materials Project"}, {"formula": "NaCl", "space_group": "Fm-3m", "share_of_atoms": 0.25, "formation_energy_eV_per_atom": -2.086, "structure_is_from": "the Materials Project"}], "energy_above_that_mixture_meV_per_atom": 62}, "structure": {"cell": {"a": 7.82, "b": 12.919, "c": 9.878, "beta": 107.97}, "sites": [["Na", "4e", 0, 0.4324, 0.25], ["Ag", "4e", 0, 0.7134, 0.25], ["Pu", "4a", 0, 0, 0], ["Cl", "4e", 0, 0.0948, 0.25], ["Cl", "8f", 0.165, 0.4153, 0.953], ["Cl", "8f", 0.1837, 0.1657, 0.6416]], "relaxed_in": "r²SCAN+U (U = 1 eV on Pu)", "before_relaxation": {"source": "a calculated one from the Alexandria database", "space_group": "C2/c", "cell": {"a": 8.034, "b": 12.993, "c": 10.008, "beta": 109.56}, "sites": [["Na", "4e", 0, 0.4259, 0.25], ["Ag", "4e", 0, 0.7147, 0.25], ["Pu", "4a", 0, 0, 0], ["Cl", "4e", 0, 0.0843, 0.25], ["Cl", "8f", 0.1689, 0.4199, 0.947], ["Cl", "8f", 0.1789, 0.1675, 0.6392]]}}, "notes_on_the_results": {"notes": ["Through its 6 Cl, Na shares edges with 2 Na, 1 Ag and 2 Pu, and corners with 4 Ag and 2 Pu. Through its 4 Cl, Ag shares an edge with 1 Na, and corners with 4 Na and 4 Pu. Through its 6 Cl, Pu shares edges with 2 Na, and corners with 2 Na, 4 Ag and 2 Pu (Pu–Cl–Pu 127°).", "The magnetic order is undecided, since the lowest states are too close to rank with confidence.", "Occupations of the f shells' natural orbitals, out of 1 for each spin, with U = 1 eV on Pu: Pu, majority 1.00, 0.99 × 4, 0.08, 0.06 and minority 0.05, 0.04, 0.03, 0.02 × 2, 0.01, 0.00. These 5f orbitals are found without spin–orbit coupling, which would mix them, so the real states are combinations of them.", "The electrons with a U may settle in several states, and this is the lowest that a search found in this cell.", "The band gap is direct, at Γ. Both edges of the gap belong to the majority spin. The conduction bands are as low at the zone-boundary point k = (0, 1, 0), to within 0.01 eV. Here k is in the reciprocal axes of the conventional cell."]}, "run_times": {"relaxation_and_ground_state": ["The learned potential PET-OMat, first guess at the structure, which DFT may not use (16 atoms): 14 s on 4 vCPUs (AMD EPYC).", "r²SCAN+U single point, 8 runs (16 atoms, spin-polarised): from 40 s (12 k-points, light settings) to 1.7 min (3×3×3 k-mesh) on 4 vCPUs (Intel Xeon), summing to 11 min.", "r²SCAN+U single point, 9 runs (spin-polarised): from 12 s (16 atoms, 3×3×3 k-mesh, light settings) to 6.5 min (32 atoms, 48 k-points) on 16 vCPUs, summing to 15 min.", "r²SCAN+U search for the lowest filling of the orbitals, 2 runs (16 atoms, 9 k-points, spin-polarised, light settings): 68 s to 3.1 min each on 4 vCPUs (Intel Xeon).", "r²SCAN+U relaxation (16 atoms, 3×3×3 k-mesh, spin-polarised, 10 steps): 6.8 min on 16 vCPUs (Intel Xeon).", "r²SCAN+U single point with band energies, 3 runs (16 atoms, spin-polarised): from 48 s (16 k-points, bands at 15 k-points) to 3.4 min (96 k-points, bands at 76 k-points) on 16 vCPUs (Intel Xeon), summing to 7.3 min.", "r²SCAN+U+SOC single point with band energies, 2 runs (16 atoms, 16 k-points): 7.1 min (bands at 15 k-points) and 25 min (with a search for the band edges over many further k-points) on 16 vCPUs (Intel Xeon).", "Together these used 17 vCPU-hours."]}}